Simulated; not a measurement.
{"formula": "RbSrCrO4", "space_group": "P2_1/m", "property": "refractive index and optical absorption", "method": {"name": "r²SCAN+U by independent particles, moved to HSE06's gap, without excitons, local fields, phonons or spin–orbit coupling", "program": "dft", "known_error": "We have no test on magnets, and in our tests on 54 other crystals with direct gaps over 1.2 eV, it missed the refractive index measured below the gap by 3% on average."}, "notes": ["HSE06 can hold up moments and open a false gap in a compound that is really a metal, as many with one d electron or a mixed valence are.", "The onsets share the error of HSE06's gap. In our tests on 44 magnetic insulators of 3d metals, HSE06 missed the measured gap, mostly an edge of absorption, by 0.7 eV on average, and was usually too wide.", "The remaining notes are on the crystal's structure and ground state.", "r²SCAN+U can choose the wrong magnetic order, or give one to a crystal that really has none."], "caution": "Some of these results are doubtful; see the notes after them.", "structure": {"cell": {"a": 6.034, "b": 5.799, "c": 7.596, "beta": 106.41}, "sites": [["Rb", "2e", 0.2031, 0.25, 0.4312], ["Sr", "2e", 0.2736, 0.25, 0.9491], ["Cr", "2e", 0.7285, 0.25, 0.8193], ["O", "2e", 0.9015, 0.25, 0.0394], ["O", "2e", 0.912, 0.25, 0.6868], ["O", "4f", 0.4536, 0.5204, 0.2072]], "relaxed_in": "r²SCAN+U (U = 1 eV on Cr)", "starting_structure": "a calculated one from the Alexandria database"}, "values": {"refractive_index_at_long_wavelengths": 1.76, "electronic_permittivity": 3.1, "refractive_index_at_589_nm": 1.8, "refractive_index_at_589_nm_by_polarisation": {"nearly perpendicular to the ab plane": 1.79, "along b": 1.79, "at 7° from a": 1.83}, "birefringence_at_long_wavelengths": 0.049, "birefringence_at_589_nm": 0.046, "abbe_number": null, "onset_of_direct_absorption_at_1_per_μm_eV": 2.54, "onset_above_band_gap_eV": 0.25, "onset_of_direct_absorption_at_10_per_μm_eV": 5.08, "direct_absorption_at_589_nm_per_μm": 0, "efficiency_of_an_ideal_solar_cell_0.5_μm_thick_by_direct_absorption_percent": 6.1}, "ground_state": {"method": "r²SCAN+U", "program": "dft", "energy_above_hull_meV_per_atom": 56, "magnetic_order": "ferromagnetic", "kind_of_order_is_decided_in_this_method": false}, "notes_on_the_results": {"notes": ["Every transition is moved up by 1.75 eV, which makes the least direct gap 2.31 eV, as in HSE06. That is also its band gap, to within 0.02 eV.", "The transition across r²SCAN+U's least direct gap, at Γ, is forbidden or nearly so: its Kane energy 2|p|²/m is under 0.01 eV. No transition at that point up to 3.0 eV higher has a mean Kane energy of 1 eV.", "Some polarisation reaches 1 per μm at 2.39 eV, but from 2.83 to 3.94 eV none does, and only at 4.22 eV do they all. The first polarisation lies along b and the last perpendicular to the bc plane, 90° apart. In between, the strongest absorption falls back to 0.00 per μm, at 2.98 eV.", "Up to 9 eV, the mean ε₂, smoothed by 0.1 eV, has 6 peaks, of which the lowest in energy and the most prominent are 0.20 at 2.7 eV, 1.6 at 5.3 eV, 1.7 at 6.2 eV and 3.9 at 7.2 eV.", "The mean index rises by 0.0484 from 656 to 486 nm, for an Abbe number of 16.6, which doesn't count, since the crystal absorbs at or near those wavelengths.", "Sunlight (AM1.5G) offers 9.0 mA/cm² above the band gap of 2.30 eV, of which a film 500 nm thick on a mirror, with no reflection at its front, absorbs 3.4. With only the radiative loss of a perfect absorber with that gap, a film's efficiency would be 6.1%. That is as uncertain as the absorption near the edge.", "The shift exceeds the gap that it corrects, so the strength of the absorption near the edge is uncertain. Where that absorption is strong, the index is uncertain too, even at long wavelengths. In a magnet one shift for all transitions is crude, and those within an ion's own shell, which colour many such crystals, are missing.", "A weaker band lies below the main absorption, and the onset at 1 per μm may be either's.", "The remaining notes are on the crystal's structure and ground state.", "The magnetic order is undecided, since the lowest states are too close to rank with confidence.", "In our tests on oxides of tetravalent or pentavalent Cr, so narrow a gap in r²SCAN with a U was typically a quarter of HSE06's. So it may be several times too narrow, though the only one that we could set against measurement was too wide."]}, "run_times": {"this_property": ["HSE06 single point with band energies (14 atoms, 30 k-points, bands at 6 k-points, spin-polarised): 41 s on 16 vCPUs (Intel Xeon).", "r²SCAN+U single point with independent-particle optics (14 atoms, 160 k-points, 80-point k-mesh for the optics, 129 bands, k·p interpolation between the k-points, spin-polarised): 67 s on 16 vCPUs (Intel Xeon).", "r²SCAN+U single point with independent-particle optics (14 atoms, 160 k-points, 1 k-point for the optics, 40 empty bands, spin-polarised): 68 s on 16 vCPUs (Intel Xeon).", "Together these used 47 vCPU-minutes."]}}